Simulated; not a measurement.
{"formula": "La2Pd2O5", "space_group": "P4_2/m", "property": "phonon spectrum", "method": {"name": "harmonic phonons by finite displacements in r²SCAN", "program": "The DFT code for the forces and phonopy 4.13 for the interpolation, with our own scripts for the force constants and sums", "known_error": "In our tests of r²SCAN on insulators without moments, the highest optical frequency at Γ, without any longitudinal shift, was typically 1.3% from the measured one (91 crystals) and the entropy at 298 K 1.2% (62), with nine in ten within about 6 and 4%, but one soft polar mode was 30% too low."}, "notes": ["The force constants are from frozen waves at 6 distinct wavevectors, on a superlattice that is at least 11 Å across.", "The LO–TO splitting is from Born charges and ε∞ found by perturbation theory with r²SCAN.", "The optical frequencies at Γ are without the shift of the longitudinal modes.", "The sums over the modes are given whether or not the crystal survives to each temperature, and leave out anharmonicity and thermal expansion.", "An instability between the calculated wavevectors could be missed, as could a weak one to a uniform strain.", "The Debye temperature is that of a Debye spectrum with the same mean frequency, and can lie far from the usual one, which rests on the sound waves.", "The dispersion's lines are in the reciprocal axes of the conventional cell, and run from Γ up to the wave that doubles the primitive cell. A point with * is interpolated, which is least sure for the lowest branches, and can make a real mode imaginary. At ζ = 0 the longitudinal modes have their shift for that direction.", "The remaining notes are on the crystal's structure and ground state.", "In our tests on compounds of Rh, Ir, Pd, Pt or Au with oxygen or a halogen, the gap in r²SCAN was typically 30 to 50% narrower than HSE06's, which may itself be too wide."], "structure": {"cell": {"a": 6.711, "c": 5.625}, "sites": [["La", "4j", 0.1078, 0.2632, 0], ["Pd", "4j", 0.4052, 0.6898, 0], ["O", "2e", 0, 0, 0.25], ["O", "8k", 0.2018, 0.5944, 0.2423]], "relaxed_in": "r²SCAN", "starting_structure": "a measured one from the Crystallography Open Database"}, "values": {"has_imaginary_modes": false, "highest_frequency_cm-1": 592, "optical_frequencies_at_gamma_cm-1": [98, 106, 106, 109, 109, 114, 114, 134, 134, 145, 158, 161, 161, 162, 171, 172, 184, 186, 186, 217, 239, 292, 301, 313, 313, 322, 322, 339, 339, 347, 374, 392, 404, 405, 405, 420, 432, 432, 474, 474, 477, 491, 512, 515, 515, 522, 527, 535, 552, 552, 563], "highest_longitudinal_frequency_at_gamma_cm-1": 592, "frequencies_at_zone_boundary_cm-1": {"X": [61, 62, 62, 66, 103, 108, 116, 119, 126, 132, 132, 140, 140, 142, 153, 162, 165, 167, 181, 183, 186, 187, 220, 234, 270, 294, 316, 319, 323, 329, 339, 346, 373, 374, 388, 395, 399, 420, 421, 425, 460, 464, 492, 502, 506, 515, 523, 523, 526, 529, 531, 551, 553, 566], "Z": [64, 64, 90, 90, 113, 113, 117, 117, 132, 132, 133, 133, 146, 146, 153, 153, 162, 162, 186, 186, 190, 190, 204, 204, 307, 307, 324, 324, 335, 335, 348, 348, 376, 376, 408, 408, 431, 431, 435, 435, 446, 446, 468, 468, 484, 484, 514, 514, 525, 525, 527, 527, 578, 578], "M": [73, 78, 80, 80, 90, 100, 108, 108, 125, 125, 128, 142, 151, 151, 161, 168, 168, 171, 172, 187, 187, 196, 208, 232, 267, 294, 294, 314, 332, 340, 340, 356, 356, 373, 384, 401, 410, 410, 420, 431, 431, 486, 488, 501, 505, 517, 517, 517, 526, 526, 532, 547, 562, 562], "R": [79, 85, 89, 95, 97, 101, 114, 124, 134, 139, 139, 142, 144, 149, 150, 153, 159, 167, 178, 180, 199, 199, 200, 201, 288, 303, 322, 332, 335, 338, 348, 356, 357, 367, 410, 412, 420, 435, 440, 441, 442, 444, 466, 478, 480, 502, 515, 519, 522, 525, 534, 536, 558, 560], "A": [81, 81, 100, 100, 108, 108, 110, 110, 133, 133, 142, 142, 147, 147, 151, 151, 172, 172, 185, 185, 188, 188, 204, 204, 296, 296, 323, 323, 340, 340, 352, 352, 360, 360, 395, 395, 422, 422, 437, 437, 453, 453, 480, 480, 500, 500, 517, 517, 529, 529, 534, 534, 547, 547]}, "dispersion_cm-1": {"(ζ, 0, 0)": {"ζ = 0": [0, 0, 0, 98, 106, 106, 109, 114, 114, 118, 134, 145, 155, 158, 161, 161, 162, 171, 172, 184, 186, 192, 217, 239, 292, 301, 313, 313, 322, 322, 339, 347, 374, 374, 392, 404, 405, 405, 420, 432, 465, 474, 477, 491, 512, 515, 515, 518, 522, 527, 535, 552, 563, 567], "ζ = 1/4*": [31, 34, 64, 87, 88, 106, 111, 116, 126, 128, 135, 140, 147, 150, 157, 162, 163, 169, 179, 183, 186, 190, 218, 236, 279, 298, 315, 316, 322, 329, 339, 346, 373, 376, 386, 396, 403, 416, 422, 428, 463, 465, 488, 497, 508, 515, 520, 521, 523, 527, 534, 552, 559, 566], "ζ = 1/2": [61, 62, 62, 66, 103, 108, 116, 119, 126, 132, 132, 140, 140, 142, 153, 162, 165, 167, 181, 183, 186, 187, 220, 234, 270, 294, 316, 319, 323, 329, 339, 346, 373, 374, 388, 395, 399, 420, 421, 425, 460, 464, 492, 502, 506, 515, 523, 523, 526, 529, 531, 551, 553, 566]}, "(ζ, ζ, 0)": {"ζ = 0": [0, 0, 0, 98, 106, 106, 109, 114, 114, 118, 134, 145, 155, 158, 161, 161, 162, 171, 172, 184, 186, 192, 217, 239, 292, 301, 313, 313, 322, 322, 339, 347, 374, 374, 392, 404, 405, 405, 420, 432, 465, 474, 477, 491, 512, 515, 515, 518, 522, 527, 535, 552, 563, 567], "ζ = 1/4*": [44, 46, 85, 86, 86, 105, 107, 111, 127, 129, 131, 139, 146, 151, 158, 162, 164, 169, 179, 183, 185, 194, 216, 235, 273, 298, 309, 314, 322, 336, 344, 347, 372, 380, 386, 391, 402, 421, 422, 425, 445, 478, 486, 503, 505, 515, 516, 522, 522, 526, 534, 554, 558, 565], "ζ = 1/2": [73, 78, 80, 80, 90, 100, 108, 108, 125, 125, 128, 142, 151, 151, 161, 168, 168, 171, 172, 187, 187, 196, 208, 232, 267, 294, 294, 314, 332, 340, 340, 356, 356, 373, 384, 401, 410, 410, 420, 431, 431, 486, 488, 501, 505, 517, 517, 517, 526, 526, 532, 547, 562, 562]}, "(0, 0, ζ)": {"ζ = 0": [0, 0, 0, 98, 106, 106, 109, 109, 114, 131, 134, 134, 145, 158, 161, 161, 162, 171, 172, 184, 186, 186, 217, 239, 292, 313, 313, 322, 322, 337, 339, 339, 354, 374, 392, 404, 405, 405, 425, 432, 432, 474, 474, 477, 491, 512, 515, 515, 522, 535, 552, 552, 563, 592], "ζ = 1/4*": [40, 40, 87, 97, 97, 106, 113, 113, 114, 136, 136, 138, 143, 150, 161, 163, 163, 168, 177, 177, 182, 186, 208, 229, 303, 312, 312, 326, 326, 345, 345, 350, 357, 384, 388, 409, 409, 412, 431, 431, 442, 466, 472, 472, 479, 514, 514, 517, 524, 524, 541, 541, 568, 588], "ζ = 1/2": [64, 64, 90, 90, 113, 113, 117, 117, 132, 132, 133, 133, 146, 146, 153, 153, 162, 162, 186, 186, 190, 190, 204, 204, 307, 307, 324, 324, 335, 335, 348, 348, 376, 376, 408, 408, 431, 431, 435, 435, 446, 446, 468, 468, 484, 484, 514, 514, 525, 525, 527, 527, 578, 578]}}, "density_of_states": {"bin_width_cm-1": 40, "percent_of_modes": [0, 4, 10, 14, 12, 4, 1, 5, 10, 5, 9, 5, 9, 10, 2]}, "mean_frequency_cm-1": 303, "mean_frequency_by_element_cm-1": {"La": 136, "Pd": 197, "O": 412}, "debye_temperature_of_the_mean_frequency_K": 581, "widest_gap_cm-1": 28, "branch_groups": [{"branches": 24, "range_cm-1": [0, 239], "kinetic_energy_percent": {"La": 49, "Pd": 43}}, {"branches": 30, "range_cm-1": [267, 592], "kinetic_energy_percent": {"O": 93}}], "zero_point_energy_meV_per_atom": 56.3, "vibrational_free_energy_meV_per_atom": {"50 K": 56, "100 K": 54, "200 K": 43, "298 K": 24, "600 K": -73, "1000 K": -258}, "vibrational_entropy_J_per_K_mol_atoms": {"50 K": 1.6, "100 K": 6.0, "200 K": 15.0, "298 K": 22.5, "600 K": 38.1, "1000 K": 50.4}, "isochoric_heat_capacity_J_per_K_mol_atoms": {"50 K": 3.8, "100 K": 9.3, "200 K": 16.8, "298 K": 20.4, "600 K": 23.6, "1000 K": 24.4}, "isochoric_specific_heat_at_298_K_J_per_g_K": 0.321, "mean_on_site_force_constant_N_per_m": {"La": 180, "Pd": 329, "O": 171}, "rms_displacement_along_one_axis_at_298_K_Å": {"La": 0.07, "Pd": 0.063, "O": 0.078}, "rms_displacement_along_one_axis_at_0_K_Å": {"La": 0.032, "Pd": 0.032, "O": 0.054}, "rms_displacement_by_axis_at_298_K_Å": {"La": {"c": 0.07, "perpendicular to c": 0.07}, "Pd": {"c": 0.059, "perpendicular to c": 0.065}, "O": {"c": 0.073, "perpendicular to c": 0.08}}}, "ground_state": {"method": "r²SCAN", "program": "dft", "energy_above_hull_meV_per_atom": 0, "magnetic_order": "none"}, "notes_on_the_results": {"notes": ["The zone's boundary is listed only where a wave doubles the cell. The softest mode there has 83% of its kinetic energy on La, and moves the atoms mostly along c."]}, "run_times": {"this_property": ["r²SCAN single point (18 atoms, 128 k-points): 20 s on 4 vCPUs (AMD EPYC).", "r²SCAN single point, 68 runs: from 15 s (18 atoms, 128 k-points) to 59 s (36 atoms, 4×4×4 k-mesh) on 16 vCPUs (AMD EPYC), summing to 46 min.", "r²SCAN DFPT permittivity and Born charges with their ground state (18 atoms, 54 k-points, further k-points of its own for the field's response): 22 s on 16 vCPUs (AMD EPYC).", "phonopy, phonon spectrum and thermal properties from given force constants (18 atoms): 3 s on 4 vCPUs (AMD EPYC).", "phonopy, phonon density of states from given force constants (18 atoms): 2 s on 4 vCPUs (AMD EPYC).", "phonopy, phonon dispersion from given force constants (18 atoms): 1 s on 4 vCPUs (AMD EPYC).", "Together these used 12 vCPU-hours."]}}